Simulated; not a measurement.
{"material": "amorphous Ga₀.₇Al₀.₃O₀.₉₁N₀.₃₉ on GaN", "family": "amorphous insulators on GaN and silicon carbide", "design": {"channel": "GaN", "host": "Ga", "guest": "Al", "share": 0.3, "nitrogen": 0.3}, "what": "one periodic stack of amorphous Ga₀.₇Al₀.₃O₀.₉₁N₀.₃₉ and GaN(0001), with two interfaces", "formula": "Al18Ga162H18N146O60", "method": "Quenched from the melt with the learned potential PET-MAD, and partly relaxed in r²SCAN with the channel's inner planes held. The barriers use this stack's line-up, HSE06 edges for the channel, and dielectric-dependent PBE0 edges for the vibrating glass. The channel is two mirrored halves, whose backs are capped with hydrogen and face each other across a gap.", "check_against_measurements": {"summary": "Barriers for holes were compared with 18 photoemission values from three groups, mostly of simple oxides on GaN. A change of insulator within one group's values was 0.63 eV off, against 1.03 eV for predicting no change, but among the metal oxides alone it was hardly better than predicting no change. Barriers for electrons failed the same check (1.6 eV off, no better than no change), and oxynitrides, the interface's own dipole and the other properties are unchecked.", "properties": {"barrier for holes": {"bar": "missed, with an error in a change of 0.63 eV, where 0.5 was allowed and predicting no change gives 1.03", "least_change_taken_as_resolved": "0.65 eV"}}, "failed": {"barrier for electrons": "an error in a change of 1.63 eV, against a bar of 0.50 and 1.60 for predicting no change"}}, "known_limit": "Against 12 measured cases on GaN and SiC, ten of this method's conduction edges were within about 0.8 eV, as often high as low. MgO's was about 3 eV too low, and that of an oxide of Al and Ti 1.5 eV too high. So a change in the barrier for electrons between insulators was no better than predicting none.", "caveats": ["By our own rule, a cell is partly crystallised if its cations' strongest Bragg peak is over half a perfect crystal's. Glassy ones have 0.15 to 0.4 of it, and some lie between.", "The hybrid's gaps of these glasses can miss those of real films by about 2 eV either way. Silica's is 9.9 eV against a measured 8.9 (Afanas'ev and Stesmans, 2000), and MgO's barriers on GaN are 2.3 eV for holes and 0.1 for electrons, against a measured 1.2 and 2.8 (Supardan and colleagues, 2019)."], "against_photoemission": "This very pair wasn't compared. In the check's Ga₂O₃ on GaN, the insulator's conduction edge over the channel's valence edge is 0.38 eV below one group's measured value, and the barrier for holes is within 0.1 eV of one group's measured value. Nitrogen moves the valence edge, and this design may miss by another amount.", "quench_ps": 13.8, "partly_crystallised": false, "strongest_bragg_peak_of_the_cations": 0.187, "barriers_ev": {"electrons": 0.416, "holes": 0.461}, "r2scan_gap_at_one_k_point_ev": 1.425, "largest_force_left_ev_angstrom": 0.035, "structure_from_learned_potential": {"lattice_angstrom": [[9.567, 5.524, 0.0], [-9.567, 5.524, 0.0], [0.0, 0.0, 48.192]], "sites_fractional": [["Ga", 0.0031, 0.5002, 0.5826], ["Ga", 0.1717, 0.8367, 0.58], ["Ga", 0.9955, 0.9909, 0.5827], ["Ga", 0.1712, 0.3351, 0.5803], ["Ga", 0.3341, 0.6668, 0.5812], ["Ga", 0.3372, 0.1667, 0.5797], ["Ga", 0.5017, 0.5008, 0.5834], ["Ga", 0.6616, 0.8294, 0.5816], ["Ga", 0.4983, 0.0007, 0.582], ["Ga", 0.6665, 0.3281, 0.5807], ["Ga", 0.8404, 0.6651, 0.5803], ["Ga", 0.8376, 0.1623, 0.587], ["N", 0.1685, 0.6663, 0.5682], ["N", 0.3352, 0.0013, 0.5669], ["N", 0.1635, 0.1618, 0.5697], ["N", 0.3375, 0.502, 0.5683], ["N", 0.4989, 0.8339, 0.5688], ["N", 0.5032, 0.3359, 0.5677], ["N", 0.6699, 0.6665, 0.5697], ["N", 0.8308, 0.9958, 0.5695], ["N", 0.6719, 0.1625, 0.5702], ["N", 0.8351, 0.494, 0.568], ["N", 0.0029, 0.832, 0.5677], ["N", 0.0001, 0.3308, 0.5703], ["Ga", 0.1666, 0.6661, 0.5281], ["Ga", 0.3337, 0.0001, 0.5273], ["Ga", 0.1656, 0.1653, 0.5285], ["Ga", 0.3346, 0.5005, 0.528], ["Ga", 0.5, 0.8336, 0.5282], ["Ga", 0.501, 0.3345, 0.5279], ["Ga", 0.6667, 0.6664, 0.5286], ["Ga", 0.833, 0.0001, 0.529], ["Ga", 0.6682, 0.1658, 0.5291], ["Ga", 0.8337, 0.4989, 0.528], ["Ga", 0.0003, 0.8335, 0.5277], ["Ga", 0.9987, 0.3324, 0.5291], ["N", 0.0, 0.5, 0.515], ["N", 0.1667, 0.8333, 0.515], ["N", 0.0, 0.0, 0.515], ["N", 0.1667, 0.3333, 0.515], ["N", 0.3333, 0.6667, 0.515], ["N", 0.3333, 0.1667, 0.515], ["N", 0.5, 0.5, 0.515], ["N", 0.6667, 0.8333, 0.515], ["N", 0.5, 0.0, 0.515], ["N", 0.6667, 0.3333, 0.515], ["N", 0.8333, 0.6667, 0.515], ["N", 0.8333, 0.1667, 0.515], ["Ga", 0.0, 0.5, 0.4744], ["Ga", 0.1667, 0.8333, 0.4744], ["Ga", 0.0, 0.0, 0.4744], ["Ga", 0.1667, 0.3333, 0.4744], ["Ga", 0.3333, 0.6667, 0.4744], ["Ga", 0.3333, 0.1667, 0.4744], ["Ga", 0.5, 0.5, 0.4744], ["Ga", 0.6667, 0.8333, 0.4744], ["Ga", 0.5, 0.0, 0.4744], ["Ga", 0.6667, 0.3333, 0.4744], ["Ga", 0.8333, 0.6667, 0.4744], ["Ga", 0.8333, 0.1667, 0.4744], ["N", 0.1667, 0.6667, 0.4611], ["N", 0.3333, 1.0, 0.4611], ["N", 0.1667, 0.1667, 0.4611], ["N", 0.3333, 0.5, 0.4611], ["N", 0.5, 0.8333, 0.4611], ["N", 0.5, 0.3333, 0.4611], ["N", 0.6667, 0.6667, 0.4611], ["N", 0.8333, 1.0, 0.4611], ["N", 0.6667, 0.1667, 0.4611], ["N", 0.8333, 0.5, 0.4611], ["N", 0.0, 0.8333, 0.4611], ["N", 1.0, 0.3333, 0.4611], ["Ga", 0.1667, 0.6667, 0.4205], ["Ga", 0.3333, 1.0, 0.4205], ["Ga", 0.1667, 0.1667, 0.4205], ["Ga", 0.3333, 0.5, 0.4205], ["Ga", 0.5, 0.8333, 0.4205], ["Ga", 0.5, 0.3333, 0.4205], ["Ga", 0.6667, 0.6667, 0.4205], ["Ga", 0.8333, 1.0, 0.4205], ["Ga", 0.6667, 0.1667, 0.4205], ["Ga", 0.8333, 0.5, 0.4205], ["Ga", 0.0, 0.8333, 0.4205], ["Ga", 1.0, 0.3333, 0.4205], ["N", 0.0, 0.5, 0.4072], ["N", 0.1667, 0.8333, 0.4072], ["N", 0.0, 0.0, 0.4072], ["N", 0.1667, 0.3333, 0.4072], ["N", 0.3333, 0.6667, 0.4072], ["N", 0.3333, 0.1667, 0.4072], ["N", 0.5, 0.5, 0.4072], ["N", 0.6667, 0.8333, 0.4072], ["N", 0.5, 0.0, 0.4072], ["N", 0.6667, 0.3333, 0.4072], ["N", 0.8333, 0.6667, 0.4072], ["N", 0.8333, 0.1667, 0.4072], ["Ga", 0.0, 0.5, 0.3666], ["Ga", 0.1667, 0.8333, 0.3666], ["Ga", 0.0, 0.0, 0.3666], ["Ga", 0.1667, 0.3333, 0.3666], ["Ga", 0.3333, 0.6667, 0.3666], ["Ga", 0.3333, 0.1667, 0.3666], ["Ga", 0.5, 0.5, 0.3666], ["Ga", 0.6667, 0.8333, 0.3666], ["Ga", 0.5, 0.0, 0.3666], ["Ga", 0.6667, 0.3333, 0.3666], ["Ga", 0.8333, 0.6667, 0.3666], ["Ga", 0.8333, 0.1667, 0.3666], ["N", 0.1667, 0.6667, 0.3534], ["N", 0.3333, 1.0, 0.3534], ["N", 0.1667, 0.1667, 0.3534], ["N", 0.3333, 0.5, 0.3534], ["N", 0.5, 0.8333, 0.3534], ["N", 0.5, 0.3333, 0.3534], ["N", 0.6667, 0.6667, 0.3534], ["N", 0.8333, 1.0, 0.3534], ["N", 0.6667, 0.1667, 0.3534], ["N", 0.8333, 0.5, 0.3534], ["N", 0.0, 0.8333, 0.3534], ["N", 1.0, 0.3333, 0.3534], ["H", 0.3333, 1.0, 0.3322], ["H", 0.1667, 0.1667, 0.3322], ["H", 0.3333, 0.5, 0.3322], ["H", 0.5, 0.8333, 0.3322], ["H", 0.6667, 0.6667, 0.3322], ["H", 0.6667, 0.1667, 0.3322], ["H", 0.8333, 0.5, 0.3322], ["H", 0.0, 0.8333, 0.3322], ["H", 1.0, 0.3333, 0.3322], ["Ga", 0.0016, 0.5061, 0.0027], ["Ga", 0.1738, 0.8397, 0.9933], ["Ga", 0.9972, 0.9981, 0.0011], ["Ga", 0.1655, 0.3367, 0.0011], ["Ga", 0.3337, 0.668, 1.0], ["Ga", 0.3366, 0.1691, 0.001], ["Ga", 0.4964, 0.5044, 0.9998], ["Ga", 0.6691, 0.8347, 0.0021], ["Ga", 0.5028, 0.0029, 0.0006], ["Ga", 0.6715, 0.3409, 0.9987], ["Ga", 0.8331, 0.6724, 0.0011], ["Ga", 0.8313, 0.17, 1.0], ["N", 0.1704, 0.6746, 0.0122], ["N", 0.3357, 0.0017, 0.0125], ["N", 0.166, 0.1674, 0.0128], ["N", 0.3298, 0.5021, 0.0143], ["N", 0.5006, 0.8348, 0.0134], ["N", 0.5032, 0.3375, 0.013], ["N", 0.6655, 0.6677, 0.0143], ["N", 0.8338, 0.0048, 0.0136], ["N", 0.6669, 0.1725, 0.0131], ["N", 0.8332, 0.5054, 0.0137], ["N", 0.0054, 0.8357, 0.0124], ["N", 0.9981, 0.3351, 0.0141], ["Ga", 0.1681, 0.6693, 0.0531], ["Ga", 0.3327, 0.9991, 0.0532], ["Ga", 0.1668, 0.1669, 0.0539], ["Ga", 0.3332, 0.5005, 0.0542], ["Ga", 0.4997, 0.8332, 0.054], ["Ga", 0.5009, 0.334, 0.0535], ["Ga", 0.6663, 0.6661, 0.0543], ["Ga", 0.8337, 0.0012, 0.0542], ["Ga", 0.6667, 0.1679, 0.0537], ["Ga", 0.8325, 0.5002, 0.0542], ["Ga", 0.0021, 0.8335, 0.0532], ["Ga", 0.9998, 0.3332, 0.0543], ["N", 0.0, 0.5, 0.0672], ["N", 0.1667, 0.8333, 0.0672], ["N", 0.0, 0.0, 0.0672], ["N", 0.1667, 0.3333, 0.0672], ["N", 0.3333, 0.6667, 0.0672], ["N", 0.3333, 0.1667, 0.0672], ["N", 0.5, 0.5, 0.0672], ["N", 0.6667, 0.8333, 0.0672], ["N", 0.5, 0.0, 0.0672], ["N", 0.6667, 0.3333, 0.0672], ["N", 0.8333, 0.6667, 0.0672], ["N", 0.8333, 0.1667, 0.0672], ["Ga", 0.0, 0.5, 0.1078], ["Ga", 0.1667, 0.8333, 0.1078], ["Ga", 0.0, 0.0, 0.1078], ["Ga", 0.1667, 0.3333, 0.1078], ["Ga", 0.3333, 0.6667, 0.1078], ["Ga", 0.3333, 0.1667, 0.1078], ["Ga", 0.5, 0.5, 0.1078], ["Ga", 0.6667, 0.8333, 0.1078], ["Ga", 0.5, 0.0, 0.1078], ["Ga", 0.6667, 0.3333, 0.1078], ["Ga", 0.8333, 0.6667, 0.1078], ["Ga", 0.8333, 0.1667, 0.1078], ["N", 0.1667, 0.6667, 0.1211], ["N", 0.3333, 1.0, 0.1211], ["N", 0.1667, 0.1667, 0.1211], ["N", 0.3333, 0.5, 0.1211], ["N", 0.5, 0.8333, 0.1211], ["N", 0.5, 0.3333, 0.1211], ["N", 0.6667, 0.6667, 0.1211], ["N", 0.8333, 1.0, 0.1211], ["N", 0.6667, 0.1667, 0.1211], ["N", 0.8333, 0.5, 0.1211], ["N", 0.0, 0.8333, 0.1211], ["N", 1.0, 0.3333, 0.1211], ["Ga", 0.1667, 0.6667, 0.1617], ["Ga", 0.3333, 1.0, 0.1617], ["Ga", 0.1667, 0.1667, 0.1617], ["Ga", 0.3333, 0.5, 0.1617], ["Ga", 0.5, 0.8333, 0.1617], ["Ga", 0.5, 0.3333, 0.1617], ["Ga", 0.6667, 0.6667, 0.1617], ["Ga", 0.8333, 1.0, 0.1617], ["Ga", 0.6667, 0.1667, 0.1617], ["Ga", 0.8333, 0.5, 0.1617], ["Ga", 0.0, 0.8333, 0.1617], ["Ga", 1.0, 0.3333, 0.1617], ["N", 0.0, 0.5, 0.175], ["N", 0.1667, 0.8333, 0.175], ["N", 0.0, 0.0, 0.175], ["N", 0.1667, 0.3333, 0.175], ["N", 0.3333, 0.6667, 0.175], ["N", 0.3333, 0.1667, 0.175], ["N", 0.5, 0.5, 0.175], ["N", 0.6667, 0.8333, 0.175], ["N", 0.5, 0.0, 0.175], ["N", 0.6667, 0.3333, 0.175], ["N", 0.8333, 0.6667, 0.175], ["N", 0.8333, 0.1667, 0.175], ["Ga", 0.0, 0.5, 0.2156], ["Ga", 0.1667, 0.8333, 0.2156], ["Ga", 0.0, 0.0, 0.2156], ["Ga", 0.1667, 0.3333, 0.2156], ["Ga", 0.3333, 0.6667, 0.2156], ["Ga", 0.3333, 0.1667, 0.2156], ["Ga", 0.5, 0.5, 0.2156], ["Ga", 0.6667, 0.8333, 0.2156], ["Ga", 0.5, 0.0, 0.2156], ["Ga", 0.6667, 0.3333, 0.2156], ["Ga", 0.8333, 0.6667, 0.2156], ["Ga", 0.8333, 0.1667, 0.2156], ["N", 0.1667, 0.6667, 0.2289], ["N", 0.3333, 1.0, 0.2289], ["N", 0.1667, 0.1667, 0.2289], ["N", 0.3333, 0.5, 0.2289], ["N", 0.5, 0.8333, 0.2289], ["N", 0.5, 0.3333, 0.2289], ["N", 0.6667, 0.6667, 0.2289], ["N", 0.8333, 1.0, 0.2289], ["N", 0.6667, 0.1667, 0.2289], ["N", 0.8333, 0.5, 0.2289], ["N", 0.0, 0.8333, 0.2289], ["N", 1.0, 0.3333, 0.2289], ["H", 0.3333, 1.0, 0.25], ["H", 0.1667, 0.1667, 0.25], ["H", 0.3333, 0.5, 0.25], ["H", 0.5, 0.8333, 0.25], ["H", 0.6667, 0.6667, 0.25], ["H", 0.6667, 0.1667, 0.25], ["H", 0.8333, 0.5, 0.25], ["H", 0.0, 0.8333, 0.25], ["H", 1.0, 0.3333, 0.25], ["O", 0.71, 0.949, 0.8646], ["O", 0.1985, 0.1258, 0.9177], ["N", 0.886, 0.4383, 0.7023], ["Ga", 0.6187, 0.5071, 0.7977], ["Ga", 0.4956, 0.1687, 0.6386], ["O", 0.9702, 0.6351, 0.918], ["Ga", 0.3577, 0.6072, 0.7078], ["N", 0.386, 0.3236, 0.6708], ["O", 0.4349, 0.146, 0.765], ["Ga", 0.6601, 0.8169, 0.7897], ["O", 0.0373, 0.531, 0.6208], ["O", 0.7405, 0.4829, 0.7731], ["O", 0.4728, 0.8952, 0.6626], ["N", 0.9207, 0.9649, 0.7435], ["O", 0.9974, 0.3842, 0.8659], ["O", 0.3555, 0.1875, 0.6176], ["O", 0.5188, 0.6764, 0.8749], ["Ga", 0.0367, 0.2384, 0.6404], ["Al", 0.1502, 0.487, 0.8898], ["Ga", 0.8566, 0.5393, 0.9457], ["Ga", 0.3105, 0.2841, 0.8968], ["Ga", 0.1426, 0.8178, 0.7777], ["O", 0.3132, 0.8674, 0.7903], ["O", 0.2317, 0.9106, 0.9033], ["O", 0.3491, 0.1387, 0.8138], ["O", 0.7297, 0.1539, 0.9067], ["Al", 0.0146, 0.9438, 0.6551], ["O", 0.4936, 0.3855, 0.9109], ["Ga", 0.9896, 0.013, 0.7791], ["Al", 0.2938, 0.0298, 0.9343], ["Ga", 0.8831, 0.0679, 0.7195], ["Ga", 0.655, 0.1701, 0.9431], ["O", 0.8323, 0.2005, 0.9613], ["Ga", 0.4424, 0.0417, 0.8025], ["N", 0.8851, 0.7029, 0.7195], ["Ga", 0.5145, 0.3628, 0.9482], ["Ga", 0.1505, 0.3343, 0.8054], ["Ga", 0.4266, 0.5415, 0.7619], ["Ga", 0.0204, 0.8993, 0.7247], ["Ga", 0.6262, 0.3112, 0.7552], ["Ga", 0.4121, 0.2992, 0.8381], ["O", 0.4073, 0.7076, 0.742], ["Ga", 0.1747, 0.3208, 0.7473], ["Ga", 0.8277, 0.7113, 0.6807], ["Ga", 0.9019, 0.8146, 0.8248], ["Ga", 0.706, 0.3899, 0.6908], ["O", 0.534, 0.7644, 0.8198], ["Ga", 0.6838, 0.4955, 0.6307], ["O", 0.4604, 0.0051, 0.619], ["O", 0.3688, 0.6738, 0.9611], ["O", 0.5242, 0.8472, 0.9145], ["O", 0.5458, 0.997, 0.9627], ["Al", 0.8581, 0.3247, 0.8911], ["O", 0.2633, 0.4226, 0.9062], ["O", 0.4824, 0.1305, 0.9206], ["Al", 0.1482, 0.7486, 0.9238], ["Ga", 0.7667, 0.5244, 0.854], ["O", 0.9432, 0.9309, 0.6192], ["O", 0.831, 0.8836, 0.667], ["O", 0.8295, 0.6837, 0.9621], ["Ga", 0.5778, 0.0414, 0.6863], ["Ga", 0.4083, 0.5728, 0.8443], ["O", 0.6883, 0.9751, 0.7716], ["O", 0.4519, 0.3854, 0.7771], ["O", 0.6549, 0.321, 0.6197], ["O", 0.9021, 0.5381, 0.8287], ["N", 0.5918, 0.4558, 0.834], ["O", 0.4703, 0.0044, 0.721], ["N", 0.7423, 0.3883, 0.8813], ["Ga", 0.0231, 0.3927, 0.6989], ["Al", 0.8056, 0.9519, 0.6345], ["O", 0.9873, 0.4952, 0.9644], ["O", 0.6388, 0.8313, 0.622], ["O", 0.0299, 0.2557, 0.7207], ["O", 0.8436, 0.9263, 0.8059], ["O", 0.1266, 0.1346, 0.6502], ["Al", 0.3909, 0.7369, 0.8868], ["O", 0.981, 0.9938, 0.9615], ["O", 0.178, 0.9166, 0.7436], ["O", 0.9895, 0.7719, 0.6606], ["Al", 0.524, 0.8317, 0.9502], ["N", 0.8592, 0.1348, 0.626], ["O", 0.0992, 0.3917, 0.6647], ["N", 0.2325, 0.4746, 0.7752], ["N", 0.6802, 0.3541, 0.9569], ["O", 0.9985, 0.3805, 0.915], ["Ga", 0.2563, 0.1304, 0.6796], ["O", 0.169, 0.8383, 0.6181], ["Al", 0.3136, 0.8841, 0.644], ["N", 0.1466, 0.3322, 0.9607], ["O", 0.7945, 0.8354, 0.9116], ["Ga", 0.9472, 0.4067, 0.8303], ["Al", 0.0338, 0.6841, 0.6354], ["Ga", 0.6284, 0.0271, 0.741], ["Al", 0.8245, 0.8327, 0.9459], ["Ga", 0.5054, 0.5206, 0.663], ["N", 0.4763, 0.4933, 0.9616], ["O", 0.321, 0.1626, 0.7171], ["N", 0.1549, 0.1915, 0.7777], ["N", 0.5059, 0.4859, 0.6227], ["O", 0.3287, 0.174, 0.9618], ["N", 0.6091, 0.0748, 0.8175], ["N", 0.7177, 0.0394, 0.7074], ["O", 0.8575, 0.6291, 0.6174], ["Ga", 0.1947, 0.5575, 0.6436], ["Ga", 0.561, 0.2829, 0.8922], ["O", 0.3479, 0.6782, 0.6202], ["N", 0.6132, 0.4078, 0.7236], ["N", 0.2976, 0.3834, 0.8323], ["Ga", 0.2228, 0.6152, 0.7558], ["N", 0.8165, 0.7205, 0.8549], ["Ga", 0.7191, 0.7837, 0.8775], ["Ga", 0.9836, 0.5981, 0.723], ["Ga", 0.4312, 0.354, 0.7105], ["N", 0.9525, 0.2799, 0.806], ["N", 0.6874, 0.5344, 0.6696], ["O", 0.0811, 0.9872, 0.6912], ["N", 0.4585, 0.9192, 0.8681], ["O", 0.7073, 0.2046, 0.7597], ["Al", 0.33, 0.3146, 0.6338], ["Al", 0.3295, 0.2115, 0.7829], ["Ga", 0.7246, 0.5953, 0.744], ["O", 0.202, 0.3562, 0.6192], ["O", 0.6785, 0.836, 0.9631], ["Al", 0.4896, 0.7651, 0.6447], ["O", 0.1871, 0.7088, 0.6584], ["O", 0.2328, 0.6566, 0.909], ["O", 0.0732, 0.6473, 0.7586], ["N", 0.2072, 0.865, 0.9553], ["Al", 0.3496, 0.0435, 0.7349], ["O", 0.6085, 0.2128, 0.6722], ["Al", 0.5756, 0.9228, 0.839], ["Ga", 0.1386, 0.1615, 0.9501], ["Ga", 0.323, 0.4894, 0.9452], ["O", 0.2718, 0.601, 0.862], ["Al", 0.9913, 0.3484, 0.9502], ["N", 0.626, 0.6513, 0.7711], ["Al", 0.6248, 0.9883, 0.8916], ["Ga", 0.7662, 0.154, 0.7942], ["N", 0.346, 0.4441, 0.7267], ["N", 0.4286, 0.631, 0.6719], ["Ga", 0.3574, 0.0082, 0.8766], ["N", 0.3856, 0.1929, 0.8711], ["O", 0.03, 0.8688, 0.7958], ["O", 0.1641, 0.563, 0.7159], ["O", 0.3321, 0.0331, 0.6623]]}, "structure_after_r2scan": {"lattice_angstrom": [[9.567, 5.524, 0.0], [-9.567, 5.524, 0.0], [0.0, 0.0, 48.192]], "sites_fractional": [["Ga", 0.0019, 0.4994, 0.5826], ["Ga", 0.1713, 0.8361, 0.5802], ["Ga", 0.9946, 0.9896, 0.583], ["Ga", 0.1707, 0.334, 0.5805], ["Ga", 0.3336, 0.6656, 0.5817], ["Ga", 0.336, 0.166, 0.58], ["Ga", 0.5017, 0.5, 0.5838], ["Ga", 0.6608, 0.8286, 0.582], ["Ga", 0.4975, 0.9999, 0.5823], ["Ga", 0.6657, 0.327, 0.581], ["Ga", 0.8396, 0.6646, 0.5805], ["Ga", 0.8373, 0.1613, 0.5871], ["N", 0.1684, 0.6656, 0.5684], ["N", 0.3348, 0.001, 0.5671], ["N", 0.1625, 0.1608, 0.5697], ["N", 0.3372, 0.5013, 0.5685], ["N", 0.4982, 0.833, 0.5691], ["N", 0.5026, 0.335, 0.5678], ["N", 0.6695, 0.6661, 0.5698], ["N", 0.8301, 0.9945, 0.5696], ["N", 0.6711, 0.1616, 0.5703], ["N", 0.8341, 0.4933, 0.5681], ["N", 0.0023, 0.8312, 0.5678], ["N", 0.9999, 0.3303, 0.5704], ["Ga", 0.1668, 0.6662, 0.5282], ["Ga", 0.3337, 0.0002, 0.5275], ["Ga", 0.1655, 0.1651, 0.5285], ["Ga", 0.3346, 0.5006, 0.5282], ["Ga", 0.4998, 0.8336, 0.5284], ["Ga", 0.5009, 0.3344, 0.528], ["Ga", 0.6667, 0.6665, 0.5287], ["Ga", 0.8329, 1.0, 0.5291], ["Ga", 0.6681, 0.1657, 0.5292], ["Ga", 0.8335, 0.4987, 0.5281], ["Ga", 0.0003, 0.8336, 0.5278], ["Ga", 0.9987, 0.3324, 0.5292], ["N", 0.0, 0.5, 0.515], ["N", 0.1667, 0.8333, 0.515], ["N", 0.0, 0.0, 0.515], ["N", 0.1667, 0.3333, 0.515], ["N", 0.3333, 0.6667, 0.515], ["N", 0.3333, 0.1667, 0.515], ["N", 0.5, 0.5, 0.515], ["N", 0.6667, 0.8333, 0.515], ["N", 0.5, 0.0, 0.515], ["N", 0.6667, 0.3333, 0.515], ["N", 0.8333, 0.6667, 0.515], ["N", 0.8333, 0.1667, 0.515], ["Ga", 0.0, 0.5, 0.4744], ["Ga", 0.1667, 0.8333, 0.4744], ["Ga", 0.0, 0.0, 0.4744], ["Ga", 0.1667, 0.3333, 0.4744], ["Ga", 0.3333, 0.6667, 0.4744], ["Ga", 0.3333, 0.1667, 0.4744], ["Ga", 0.5, 0.5, 0.4744], ["Ga", 0.6667, 0.8333, 0.4744], ["Ga", 0.5, 0.0, 0.4744], ["Ga", 0.6667, 0.3333, 0.4744], ["Ga", 0.8333, 0.6667, 0.4744], ["Ga", 0.8333, 0.1667, 0.4744], ["N", 0.1667, 0.6667, 0.4611], ["N", 0.3333, 1.0, 0.4611], ["N", 0.1667, 0.1667, 0.4611], ["N", 0.3333, 0.5, 0.4611], ["N", 0.5, 0.8333, 0.4611], ["N", 0.5, 0.3333, 0.4611], ["N", 0.6667, 0.6667, 0.4611], ["N", 0.8333, 1.0, 0.4611], ["N", 0.6667, 0.1667, 0.4611], ["N", 0.8333, 0.5, 0.4611], ["N", 0.0, 0.8333, 0.4611], ["N", 1.0, 0.3333, 0.4611], ["Ga", 0.1667, 0.6667, 0.4205], ["Ga", 0.3333, 1.0, 0.4205], ["Ga", 0.1667, 0.1667, 0.4205], ["Ga", 0.3333, 0.5, 0.4205], ["Ga", 0.5, 0.8333, 0.4205], ["Ga", 0.5, 0.3333, 0.4205], ["Ga", 0.6667, 0.6667, 0.4205], ["Ga", 0.8333, 1.0, 0.4205], ["Ga", 0.6667, 0.1667, 0.4205], ["Ga", 0.8333, 0.5, 0.4205], ["Ga", 0.0, 0.8333, 0.4205], ["Ga", 1.0, 0.3333, 0.4205], ["N", 0.0, 0.5, 0.4072], ["N", 0.1667, 0.8333, 0.4072], ["N", 0.0, 0.0, 0.4072], ["N", 0.1667, 0.3333, 0.4072], ["N", 0.3333, 0.6667, 0.4072], ["N", 0.3333, 0.1667, 0.4072], ["N", 0.5, 0.5, 0.4072], ["N", 0.6667, 0.8333, 0.4072], ["N", 0.5, 0.0, 0.4072], ["N", 0.6667, 0.3333, 0.4072], ["N", 0.8333, 0.6667, 0.4072], ["N", 0.8333, 0.1667, 0.4072], ["Ga", 0.0, 0.5, 0.3666], ["Ga", 0.1667, 0.8333, 0.3666], ["Ga", 0.0, 0.0, 0.3666], ["Ga", 0.1667, 0.3333, 0.3666], ["Ga", 0.3333, 0.6667, 0.3666], ["Ga", 0.3333, 0.1667, 0.3666], ["Ga", 0.5, 0.5, 0.3666], ["Ga", 0.6667, 0.8333, 0.3666], ["Ga", 0.5, 0.0, 0.3666], ["Ga", 0.6667, 0.3333, 0.3666], ["Ga", 0.8333, 0.6667, 0.3666], ["Ga", 0.8333, 0.1667, 0.3666], ["N", 0.1667, 0.6667, 0.3534], ["N", 0.3333, 1.0, 0.3534], ["N", 0.1667, 0.1667, 0.3534], ["N", 0.3333, 0.5, 0.3534], ["N", 0.5, 0.8333, 0.3534], ["N", 0.5, 0.3333, 0.3534], ["N", 0.6667, 0.6667, 0.3534], ["N", 0.8333, 1.0, 0.3534], ["N", 0.6667, 0.1667, 0.3534], ["N", 0.8333, 0.5, 0.3534], ["N", 0.0, 0.8333, 0.3534], ["N", 1.0, 0.3333, 0.3534], ["H", 0.3333, 1.0, 0.3322], ["H", 0.1667, 0.1667, 0.3322], ["H", 0.3333, 0.5, 0.3322], ["H", 0.5, 0.8333, 0.3322], ["H", 0.6667, 0.6667, 0.3322], ["H", 0.6667, 0.1667, 0.3322], ["H", 0.8333, 0.5, 0.3322], ["H", 0.0, 0.8333, 0.3322], ["H", 1.0, 0.3333, 0.3322], ["Ga", 1.0, 0.5054, 0.0027], ["Ga", 0.1727, 0.8391, 0.9933], ["Ga", 0.9954, 0.9969, 0.001], ["Ga", 0.1638, 0.3358, 0.0011], ["Ga", 0.3325, 0.6672, 0.0001], ["Ga", 0.3345, 0.1679, 0.001], ["Ga", 0.4949, 0.5033, 0.9995], ["Ga", 0.6675, 0.834, 0.002], ["Ga", 0.5017, 0.0018, 0.0007], ["Ga", 0.6698, 0.3399, 0.9986], ["Ga", 0.832, 0.6718, 0.001], ["Ga", 0.8297, 0.1691, 0.0], ["N", 0.1692, 0.6735, 0.0123], ["N", 0.3347, 0.0012, 0.0126], ["N", 0.1644, 0.1664, 0.0129], ["N", 0.3286, 0.5012, 0.0143], ["N", 0.4996, 0.834, 0.0136], ["N", 0.5016, 0.3365, 0.013], ["N", 0.6643, 0.667, 0.0142], ["N", 0.8325, 0.0041, 0.0136], ["N", 0.6658, 0.1718, 0.0132], ["N", 0.8317, 0.5047, 0.0137], ["N", 0.004, 0.8352, 0.0125], ["N", 0.9967, 0.3344, 0.0142], ["Ga", 0.168, 0.6693, 0.0531], ["Ga", 0.3326, 0.999, 0.0531], ["Ga", 0.1664, 0.1666, 0.0538], ["Ga", 0.333, 0.5005, 0.0542], ["Ga", 0.4996, 0.8332, 0.054], ["Ga", 0.5008, 0.334, 0.0534], ["Ga", 0.6662, 0.6661, 0.0542], ["Ga", 0.8335, 0.001, 0.0541], ["Ga", 0.6665, 0.1678, 0.0537], ["Ga", 0.8322, 0.5003, 0.0541], ["Ga", 0.0019, 0.8334, 0.0531], ["Ga", 0.9996, 0.3332, 0.0543], ["N", 0.0, 0.5, 0.0672], ["N", 0.1667, 0.8333, 0.0672], ["N", 0.0, 0.0, 0.0672], ["N", 0.1667, 0.3333, 0.0672], ["N", 0.3333, 0.6667, 0.0672], ["N", 0.3333, 0.1667, 0.0672], ["N", 0.5, 0.5, 0.0672], ["N", 0.6667, 0.8333, 0.0672], ["N", 0.5, 0.0, 0.0672], ["N", 0.6667, 0.3333, 0.0672], ["N", 0.8333, 0.6667, 0.0672], ["N", 0.8333, 0.1667, 0.0672], ["Ga", 0.0, 0.5, 0.1078], ["Ga", 0.1667, 0.8333, 0.1078], ["Ga", 0.0, 0.0, 0.1078], ["Ga", 0.1667, 0.3333, 0.1078], ["Ga", 0.3333, 0.6667, 0.1078], ["Ga", 0.3333, 0.1667, 0.1078], ["Ga", 0.5, 0.5, 0.1078], ["Ga", 0.6667, 0.8333, 0.1078], ["Ga", 0.5, 0.0, 0.1078], ["Ga", 0.6667, 0.3333, 0.1078], ["Ga", 0.8333, 0.6667, 0.1078], ["Ga", 0.8333, 0.1667, 0.1078], ["N", 0.1667, 0.6667, 0.1211], ["N", 0.3333, 1.0, 0.1211], ["N", 0.1667, 0.1667, 0.1211], ["N", 0.3333, 0.5, 0.1211], ["N", 0.5, 0.8333, 0.1211], ["N", 0.5, 0.3333, 0.1211], ["N", 0.6667, 0.6667, 0.1211], ["N", 0.8333, 1.0, 0.1211], ["N", 0.6667, 0.1667, 0.1211], ["N", 0.8333, 0.5, 0.1211], ["N", 0.0, 0.8333, 0.1211], ["N", 1.0, 0.3333, 0.1211], ["Ga", 0.1667, 0.6667, 0.1617], ["Ga", 0.3333, 1.0, 0.1617], ["Ga", 0.1667, 0.1667, 0.1617], ["Ga", 0.3333, 0.5, 0.1617], ["Ga", 0.5, 0.8333, 0.1617], ["Ga", 0.5, 0.3333, 0.1617], ["Ga", 0.6667, 0.6667, 0.1617], ["Ga", 0.8333, 1.0, 0.1617], ["Ga", 0.6667, 0.1667, 0.1617], ["Ga", 0.8333, 0.5, 0.1617], ["Ga", 0.0, 0.8333, 0.1617], ["Ga", 1.0, 0.3333, 0.1617], ["N", 0.0, 0.5, 0.175], ["N", 0.1667, 0.8333, 0.175], ["N", 0.0, 0.0, 0.175], ["N", 0.1667, 0.3333, 0.175], ["N", 0.3333, 0.6667, 0.175], ["N", 0.3333, 0.1667, 0.175], ["N", 0.5, 0.5, 0.175], ["N", 0.6667, 0.8333, 0.175], ["N", 0.5, 0.0, 0.175], ["N", 0.6667, 0.3333, 0.175], ["N", 0.8333, 0.6667, 0.175], ["N", 0.8333, 0.1667, 0.175], ["Ga", 0.0, 0.5, 0.2156], ["Ga", 0.1667, 0.8333, 0.2156], ["Ga", 0.0, 0.0, 0.2156], ["Ga", 0.1667, 0.3333, 0.2156], ["Ga", 0.3333, 0.6667, 0.2156], ["Ga", 0.3333, 0.1667, 0.2156], ["Ga", 0.5, 0.5, 0.2156], ["Ga", 0.6667, 0.8333, 0.2156], ["Ga", 0.5, 0.0, 0.2156], ["Ga", 0.6667, 0.3333, 0.2156], ["Ga", 0.8333, 0.6667, 0.2156], ["Ga", 0.8333, 0.1667, 0.2156], ["N", 0.1667, 0.6667, 0.2289], ["N", 0.3333, 1.0, 0.2289], ["N", 0.1667, 0.1667, 0.2289], ["N", 0.3333, 0.5, 0.2289], ["N", 0.5, 0.8333, 0.2289], ["N", 0.5, 0.3333, 0.2289], ["N", 0.6667, 0.6667, 0.2289], ["N", 0.8333, 1.0, 0.2289], ["N", 0.6667, 0.1667, 0.2289], ["N", 0.8333, 0.5, 0.2289], ["N", 0.0, 0.8333, 0.2289], ["N", 1.0, 0.3333, 0.2289], ["H", 0.3333, 1.0, 0.25], ["H", 0.1667, 0.1667, 0.25], ["H", 0.3333, 0.5, 0.25], ["H", 0.5, 0.8333, 0.25], ["H", 0.6667, 0.6667, 0.25], ["H", 0.6667, 0.1667, 0.25], ["H", 0.8333, 0.5, 0.25], ["H", 0.0, 0.8333, 0.25], ["H", 1.0, 0.3333, 0.25], ["O", 0.7043, 0.946, 0.8648], ["O", 0.1934, 0.1224, 0.9178], ["N", 0.8843, 0.4348, 0.7024], ["Ga", 0.6136, 0.5043, 0.7982], ["Ga", 0.4927, 0.1666, 0.639], ["O", 0.9662, 0.6335, 0.918], ["Ga", 0.3555, 0.6031, 0.7083], ["N", 0.3847, 0.3222, 0.6709], ["O", 0.4329, 0.143, 0.7654], ["Ga", 0.6557, 0.8162, 0.7896], ["O", 0.0344, 0.5296, 0.6208], ["O", 0.7373, 0.4822, 0.7737], ["O", 0.4705, 0.893, 0.6628], ["N", 0.9153, 0.958, 0.7437], ["O", 0.9924, 0.382, 0.8662], ["O", 0.3538, 0.1872, 0.6178], ["O", 0.5123, 0.6725, 0.8749], ["Ga", 0.0373, 0.2366, 0.6407], ["Al", 0.1444, 0.4835, 0.89], ["Ga", 0.8515, 0.5359, 0.9454], ["Ga", 0.3037, 0.2795, 0.8962], ["Ga", 0.1396, 0.8134, 0.7781], ["O", 0.3081, 0.8632, 0.7917], ["O", 0.2269, 0.9073, 0.9034], ["O", 0.3453, 0.1352, 0.8141], ["O", 0.7249, 0.15, 0.907], ["Al", 0.012, 0.9408, 0.6559], ["O", 0.4865, 0.3811, 0.9107], ["Ga", 0.9849, 0.0074, 0.7792], ["Al", 0.2886, 0.0264, 0.9342], ["Ga", 0.8834, 0.0638, 0.7193], ["Ga", 0.6507, 0.1676, 0.943], ["O", 0.8292, 0.1987, 0.9616], ["Ga", 0.4392, 0.039, 0.8027], ["N", 0.8824, 0.6992, 0.7201], ["Ga", 0.5095, 0.3585, 0.9477], ["Ga", 0.1461, 0.3294, 0.8056], ["Ga", 0.4235, 0.5391, 0.7623], ["Ga", 0.0188, 0.8948, 0.7254], ["Ga", 0.6231, 0.3112, 0.7558], ["Ga", 0.4071, 0.2956, 0.8382], ["O", 0.4026, 0.7033, 0.7426], ["Ga", 0.1739, 0.3166, 0.7475], ["Ga", 0.8272, 0.708, 0.6815], ["Ga", 0.8951, 0.8084, 0.8246], ["Ga", 0.7043, 0.3861, 0.6912], ["O", 0.5299, 0.7631, 0.8197], ["Ga", 0.6849, 0.4945, 0.631], ["O", 0.4586, 0.0036, 0.6192], ["O", 0.3676, 0.6721, 0.9614], ["O", 0.519, 0.8444, 0.9145], ["O", 0.5436, 0.9948, 0.9629], ["Al", 0.8526, 0.3207, 0.8912], ["O", 0.2562, 0.4172, 0.9062], ["O", 0.4778, 0.129, 0.9213], ["Al", 0.1443, 0.7463, 0.9239], ["Ga", 0.7615, 0.5206, 0.8542], ["O", 0.9424, 0.9289, 0.6196], ["O", 0.8289, 0.8806, 0.6673], ["O", 0.826, 0.6816, 0.9622], ["Ga", 0.5765, 0.0388, 0.6866], ["Ga", 0.401, 0.5684, 0.8443], ["O", 0.6887, 0.9767, 0.7716], ["O", 0.4471, 0.3814, 0.7778], ["O", 0.6525, 0.3189, 0.6199], ["O", 0.8993, 0.5371, 0.8292], ["N", 0.587, 0.4521, 0.8344], ["O", 0.472, 0.0046, 0.7214], ["N", 0.7364, 0.3841, 0.8817], ["Ga", 0.0209, 0.3884, 0.6993], ["Al", 0.8048, 0.95, 0.6349], ["O", 0.9827, 0.4926, 0.9646], ["O", 0.6374, 0.8301, 0.6223], ["O", 0.0306, 0.2519, 0.7206], ["O", 0.8394, 0.9229, 0.8062], ["O", 0.1211, 0.1308, 0.6514], ["Al", 0.3848, 0.733, 0.8867], ["O", 0.977, 0.9913, 0.9615], ["O", 0.1774, 0.9143, 0.7442], ["O", 0.9882, 0.7693, 0.6611], ["Al", 0.5212, 0.8301, 0.9501], ["N", 0.8607, 0.1332, 0.6257], ["O", 0.0976, 0.3907, 0.6648], ["N", 0.2285, 0.4695, 0.7755], ["N", 0.6763, 0.3518, 0.957], ["O", 0.9922, 0.3778, 0.9153], ["Ga", 0.253, 0.1287, 0.6799], ["O", 0.1686, 0.8362, 0.6182], ["Al", 0.3124, 0.8829, 0.6444], ["N", 0.1431, 0.3306, 0.9609], ["O", 0.7862, 0.8304, 0.9117], ["Ga", 0.9431, 0.4045, 0.8306], ["Al", 0.0326, 0.6838, 0.6355], ["Ga", 0.6337, 0.0343, 0.741], ["Al", 0.8206, 0.8301, 0.9458], ["Ga", 0.5076, 0.5197, 0.6639], ["N", 0.4712, 0.4884, 0.9615], ["O", 0.3207, 0.1598, 0.7171], ["N", 0.1508, 0.1866, 0.778], ["N", 0.5074, 0.4861, 0.623], ["O", 0.3226, 0.1702, 0.962], ["N", 0.6063, 0.0746, 0.8181], ["N", 0.7224, 0.047, 0.7072], ["O", 0.8575, 0.629, 0.6175], ["Ga", 0.1895, 0.5553, 0.6435], ["Ga", 0.5543, 0.2785, 0.892], ["O", 0.3467, 0.6738, 0.6208], ["N", 0.6122, 0.4065, 0.7238], ["N", 0.2908, 0.3781, 0.8331], ["Ga", 0.2173, 0.6085, 0.7558], ["N", 0.8134, 0.7179, 0.8555], ["Ga", 0.713, 0.7807, 0.8773], ["Ga", 0.9786, 0.593, 0.7236], ["Ga", 0.4303, 0.3512, 0.7107], ["N", 0.9489, 0.2767, 0.8068], ["N", 0.6883, 0.5313, 0.6697], ["O", 0.0786, 0.9835, 0.692], ["N", 0.4527, 0.9152, 0.8682], ["O", 0.7074, 0.2078, 0.7603], ["Al", 0.3344, 0.318, 0.6338], ["Al", 0.3256, 0.2071, 0.7832], ["Ga", 0.7211, 0.5936, 0.7445], ["O", 0.2021, 0.3529, 0.6193], ["O", 0.675, 0.8334, 0.9632], ["Al", 0.4887, 0.7625, 0.6454], ["O", 0.1856, 0.7074, 0.6585], ["O", 0.2283, 0.653, 0.9095], ["O", 0.07, 0.6435, 0.7588], ["N", 0.2032, 0.8625, 0.9554], ["Al", 0.3489, 0.0409, 0.7351], ["O", 0.6041, 0.2097, 0.6726], ["Al", 0.5709, 0.9202, 0.839], ["Ga", 0.1351, 0.1599, 0.9501], ["Ga", 0.3197, 0.4872, 0.9448], ["O", 0.2649, 0.5968, 0.8623], ["Al", 0.9874, 0.3461, 0.9503], ["N", 0.6222, 0.6495, 0.7716], ["Al", 0.6186, 0.985, 0.8915], ["Ga", 0.7636, 0.1527, 0.7947], ["N", 0.3456, 0.4412, 0.727], ["N", 0.4365, 0.6334, 0.6732], ["Ga", 0.3498, 0.0027, 0.8761], ["N", 0.3784, 0.1876, 0.8712], ["O", 0.0227, 0.8608, 0.7956], ["O", 0.1615, 0.5584, 0.716], ["O", 0.3278, 0.0309, 0.6622]]}, "definitions": "The barrier for holes is the channel's valence edge less the insulator's, and that for electrons is the insulator's conduction edge less the channel's. By our own rule, the glass's valence edge passes over one filled level for every 20 anions, which in oxides usually puts it 0.2 to 0.7 eV under the highest, and with nitrogen can put it further. Its conduction edge passes over up to as many empty levels that are spread over fewer than ten atoms.", "run_times": ["r²SCAN and HSE06 on the channel's crystal (4 atoms): 11 s on 16 vCPUs (Intel Xeon).", "melt, quench and vibrations of the glass with PET-MAD, 6 runs (129 atoms): 3,050 to 4,004 s each on 4 vCPUs (AMD EPYC).", "r²SCAN relaxation of the glass in the DFT code, 6 runs (129 atoms): 147 to 541 s each on 16 vCPUs (AMD EPYC, Intel Xeon).", "levels of the glass in the DFT code, once with HSE06 and twice with dielectric-dependent PBE0, 6 runs (129 atoms): 323 to 1,130 s each on 16 vCPUs (AMD EPYC, Intel Xeon).", "melt and quench of the insulator on the channel with PET-MAD, 10 runs (314 atoms): 800 to 1,915 s each on 16 vCPUs (AMD EPYC, Intel Xeon).", "r²SCAN relaxation of the stack in the DFT code, 10 runs (404 atoms): 433 to 1,512 s each on 16 vCPUs (Intel Xeon)."]}